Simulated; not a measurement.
{"formula": "SrGeTeO6", "space_group": "P-31c", "property": "elastic stiffness", "method": {"name": "r²SCAN, from the stresses under strains of about 1% with the atoms relaxed, at 0 K", "program": "dft", "known_error": "In our tests of r²SCAN on semiconductors and insulators without moments, the bulk modulus was typically 6% from the measured one (167 crystals), and the shear modulus 4%, mostly too high (57)."}, "notes": ["The constants are the independent ones, in Voigt's notation, with x along a and y in the plane of a and b.", "The first three moduli are a polycrystal's, as Hill's means of Reuss's and Voigt's bounds, and they give the sound speeds and the Debye temperature. The hydrostatic bulk modulus is a single crystal's, in the limit of zero pressure. The minimum conductivity is Cahill's estimate of what vibrations alone would carry in the same solid fully disordered, at high temperature, and isn't the crystal's.", "An elastically stable crystal can still have unstable vibrations.", "The values leave out spin–orbit coupling.", "The remaining notes are on the crystal's structure and ground state.", "The gap in r²SCAN is typically 20 to 30% too narrow, by our tests."], "structure": {"cell": {"a": 5.079, "c": 10.883}, "sites": [["Sr", "2b", 0, 0, 0], ["Ge", "2c", "1/3", "2/3", 0.25], ["Te", "2d", "2/3", "1/3", 0.25], ["O", "12i", 0.0041, 0.3823, 0.1511]], "relaxed_in": "r²SCAN", "starting_structure": "a calculated one from the Alexandria database"}, "values": {"bulk_modulus_GPa": 112, "shear_modulus_GPa": 56.2, "young_modulus_GPa": 144, "poisson_ratio": 0.28, "elastically_stable": true, "elastic_constants_GPa": {"C11": 260, "C12": 111, "C13": 55.6, "C33": 129, "C44": 45.0, "C15": 19.8}, "density_g_per_cm3": 5.24, "hydrostatic_bulk_modulus_GPa": 102, "bulk_modulus_bounds_GPa": [102, 121], "shear_modulus_bounds_GPa": [50.9, 61.4], "universal_anisotropy_index": 1.2, "bulk_over_shear_modulus": 1.99, "young_moduli_along_x_y_z_GPa": [187, 187, 112], "linear_compressibilities_along_x_y_z_per_TPa": [1.76, 1.76, 6.25], "longitudinal_sound_speed_km_per_s": 5.97, "transverse_sound_speed_km_per_s": 3.27, "mean_sound_speed_km_per_s": 3.65, "debye_temperature_K": 456, "minimum_lattice_thermal_conductivity_W_per_m_K": 1.2}, "ground_state": {"method": "r²SCAN", "program": "dft", "energy_above_hull_meV_per_atom": 0, "magnetic_order": "none"}, "run_times": {"this_property": ["r²SCAN relaxation in a fixed cell for the elastic constants, 5 runs (18 atoms, 108 k-points): from 11 s (2 steps) to 39 s (5 steps) on 16 vCPUs (Intel Xeon), summing to 2.2 min."]}}